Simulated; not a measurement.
{"material": "amorphous Hf₅₃Mg₄₇ oxide", "nominal_atomic_percent": {"Hf": 20.95, "Mg": 18.58, "O": 60.47}, "how_its_cells_were_made": "The learned potential PET-MAD-S 1.6 cooled 6 melts of about 100 atoms (starting temperature 3900 to 4500 K) at 88 to 890 K/ps, with its pressure corrected to DFT's, to 45% of their starting temperature, and then to 300 K in a few ps. VASP, in r²SCAN+rVV10 without spin, then relaxed each glass's atoms and volume at 0 K. Springs kept the hot anions from pairing. So fast a quench leaves more disorder than a real glass has, and the composition may really crystallise or unmix.", "cells": 6, "density": {"method": "The volume that VASP's r²SCAN+rVV10 gave after the learned potential's quench.", "known_error": "It was 4% from the measured density (root mean square) in 45 oxide glasses and dense films.", "g_per_cm3": 7.27}, "thermal_conductivity": {"method": "Calculated by the harmonic theory of Allen and Feldman, in r²SCAN+rVV10 without spin, by our plane-wave PAW DFT code. That relaxed each cell's atoms again at its volume, to 0.003 eV/Å, and found its force constants by perturbation theory, at 500 eV and Γ. They were interpolated to 4×4×4 wavevectors, with the long-ranged forces of the Born charges. A mode's diffusivity sums its couplings to the others by the heat flux, and we gave that sum's delta function a Gaussian's standard deviation of 1.2 meV, which is four spacings of the lower half of the modes. The modes have Bose–Einstein statistics, and the structure is frozen at every temperature. Anharmonicity, the long free paths of sound waves, any electrons' heat and a film's interfaces are left out.", "known_error": "It usually reads low, and it failed its check on films. For about 55 bulk oxide glasses at room temperature, it gave a median 0.8 of the measured value, and 0.65 to 1.1 for eight in ten. About a quarter of those were measured as diffusivities, which we multiplied by our own heat capacities. For 19 oxide and nitride films the median was 0.8 too, but that range was 0.5 to 1.6, and it predicted the changes between one laboratory's films no better than assuming none. In–Zn and In–Ga–Zn oxides read 0.45 to 0.75, and no oxide of Hf or Zr could be checked. Other temperatures are nearly unchecked, and the cold values can be much lower still, as Si₃N₄'s was at 100 K.", "numerical_tests": "In tests on three to fourteen oxide cells each, other k-points, a higher cutoff or HSE06 moved the value at 300 K by under 2%. Twice the atoms moved Al₂O₃'s by 2%, and SiO₂'s by −1 ± 8%. VASP's force constants, with our own sum, agreed within 3% in two cells.", "at_300_k_w_per_m_k": 0.883, "its_standard_error_over_the_cells": 0.008, "by_cell_at_300_k_w_per_m_k": {"1": 0.918, "2": 0.869, "3": 0.874, "4": 0.865, "5": 0.899, "6": 0.875}, "thermal_diffusivity_at_300_k_mm2_per_s": 0.334, "by_temperature_w_per_m_k": {"100 K": 0.398, "150 K": 0.579, "200 K": 0.716, "250 K": 0.814, "300 K": 0.883, "400 K": 0.968, "500 K": 1.01, "600 K": 1.04}}, "minimum_thermal_conductivity": {"method": "Cahill and Pohl's formula, for comparison, with the speeds of sound from Voigt's averages of VASP's r²SCAN+rVV10 elastic constants. For those a learned potential proposed how the ions follow a strain.", "known_error": "For about 75 oxides and nitrides, the value at 300 K was a median 1.0 times the measured one, and 0.7 to 1.6 for eight in ten. Such cells' Young's moduli average about a fifth under the measured ones, so the speeds are probably a tenth low.", "longitudinal_and_transverse_speeds_km_per_s": [5.32, 2.79], "at_300_k_w_per_m_k": 1.0, "at_high_temperature_w_per_m_k": 1.2}, "thermodynamics": {"method": "Our harmonic sums over the same r²SCAN+rVV10 modes of our DFT code, at constant volume.", "known_error": "They weren't checked against measurements. They leave out anharmonicity, expansion, the glass transition and the configurational entropy.", "heat_capacity_j_per_g_k": {"100 K": 0.138, "150 K": 0.218, "200 K": 0.282, "250 K": 0.329, "300 K": 0.364, "400 K": 0.407, "500 K": 0.432, "600 K": 0.446}, "vibrational_entropy_at_300_k_j_per_k_and_mole_of_atoms": 18.8, "zero_point_energy_mev_per_atom": 69.2}, "vibrations": {"method": "Our sums over the same harmonic r²SCAN+rVV10 modes and Allen–Feldman diffusivities of our DFT code, with the cells pooled. A participation ratio is 1 where all atoms share a mode's energy equally.", "known_error": "They weren't checked against measurements. In four cells of various glasses, VASP's wavenumbers agreed within about 5 cm⁻¹ (root mean square). So small a cell describes the lowest band poorly, and overstates a localised mode's participation ratio.", "columns": ["per cent of the modes", "their mean diffusivity in mm²/s", "per cent of the conductivity at 300 K", "their mean participation ratio at Γ", "per cent of the infrared intensity at Γ, by the Born charges of every cell"], "by_wavenumber_per_cm": {"0 to 50": [1.3, 0.995, 5.1, 0.13, 0.2], "50 to 100": [6.8, 0.496, 13.3, 0.2, 1.0], "100 to 150": [8.6, 0.36, 12.0, 0.22, 1.8], "150 to 200": [7.5, 0.306, 8.6, 0.3, 3.6], "200 to 250": [7.3, 0.311, 8.2, 0.38, 6.4], "250 to 300": [7.8, 0.331, 8.8, 0.37, 10.0], "300 to 350": [8.1, 0.337, 8.9, 0.39, 11.9], "350 to 400": [8.6, 0.332, 8.7, 0.38, 13.2], "400 to 450": [8.1, 0.31, 7.1, 0.38, 13.6], "450 to 500": [7.7, 0.299, 6.1, 0.37, 12.6], "500 to 550": [7.5, 0.265, 4.8, 0.34, 9.1], "550 to 600": [6.3, 0.243, 3.4, 0.3, 6.9], "600 to 650": [4.9, 0.228, 2.2, 0.27, 4.6], "650 to 700": [3.3, 0.206, 1.2, 0.23, 1.9], "700 to 750": [3.4, 0.199, 1.1, 0.18, 1.7], "750 to 800": [2.0, 0.131, 0.4, 0.1, 1.2], "800 to 850": [0.8, 0.071, 0.1, 0.06, 0.4]}}, "dielectric_response": {"method": "Perturbation theory in r²SCAN+rVV10 by our DFT code, on a shifted 2×2×2 mesh, with the ions' part from the harmonic modes at Γ. One soft mode can dominate that part in a cell, so these are medians over every cell.", "known_error": "These weren't themselves checked against measurements. In 356 oxide cells both constants were a median 2% above those of a method in VASP, whose static constant erred by about 25% against measured oxides. That one was 1.6 to 1.8 times too high for five of nine films with much La or Zr, and only 0.4 to 0.6 of the four highest measured constants, those of Nb₂O₅, SrTa₂O₆, LaLuO₃ and a bismuth borate.", "electronic_dielectric_constant": 3.8, "static_dielectric_constant": 18.2, "mean_born_charges_e": {"Hf": 4.71, "Mg": 2.12, "O": -2.28}}, "notes_on_the_results": {"remarks": ["2 of the 6 melts showed Bragg peaks at first, and ended amorphous only when cooled again, faster."]}, "run_times": ["r²SCAN+rVV10 relaxation, perturbation theory with a field and Allen–Feldman sums in our DFT code, 6 runs (99 to 101 atoms): 661 to 786 s each on 16 vCPUs (AMD EPYC)."]}